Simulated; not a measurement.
{"film": "amorphous Ga–Zn oxide (Ga:Zn = 1:5)", "defect": "one added H", "method": "Plane-wave PAW DFT in VASP 6.6.1, with the potentials In_d, Ga_d_GW, Zn, O and H, at 450 eV, in a periodic amorphous cell of about 72 metal atoms, made self-consistent at the one k-point (¼, ¼, ¼). Each run begins with a rough one in PBEsol, which in a charged cell gives a BRMIX warning, as it starts from neutral atoms. Every run is a single point at a structure that r²SCAN relaxed in our DFT code, in a cell that a learned potential had quenched. A defect's structure is a minimum from a search about one site. It needn't be the lowest there, nor its charge the stable one. The cell has one defect for about 100 O, and a uniform background cancels any charge. Its O are matched to the perfect film's by the least movement, which also names any vacant site, and a distance from the defect is from the nearest of that site and its H. The O K edge is the absorption of X-rays by one O's 1s electron, in the dipole approximation, as the mean of three polarisations. The cell is made self-consistent, without spin, with a whole 1s electron or half of one taken from that O and from the cell, in the meta-GGA r²SCAN or LAK. With that density held, the empty levels are found at four special k-points. A line's energy is its level, plus the cost in total energy of the whole hole in the same functional, plus one constant for each method, which puts crystalline ZnO's highest peak at 537.6 eV, the median of seven published spectra, which span 1.1 eV. Lines are Gaussians, 1 eV wide at half height, and there are no vibrations or excitations of a second electron. Everything is for 528 to 548 eV. The edge is where the cross-section first reaches 0.25 Mb, the mean energy is weighted by it, and a peak is a maximum that stands out by 3% of the highest. An initial-state shift is the depth of r²SCAN's 1s level with no hole, less the mean in the perfect cell. For that, the levels of the half of the atoms that lie furthest from the defect are aligned with the perfect cell's. The O is the hydroxyl's, or at a vacancy the one within 4 Å whose level the vacancy changes most, up or down. It's compared with the O at the same site of the perfect film. A film's spectrum would be the mean over all its O. The initial-state shifts aren't corrected for the charged defect's periodic images or background. In, Ga and Zn count as bonded to O within 2.65, 2.35 and 2.5 Å, and to H within 2.45, 2.2 and 2.25, and H to O within 1.3.", "film's_making": "The film is modelled by 7 cubic, periodic and stoichiometric cells of 150 atoms, with no surface and no hydrogen of their own. A learned potential cooled each from a melt, at 30 K/ps from 1,900 to 700 K, at no pressure. Most compositions were cooled more slowly, but those like this one then tend to crystallise. 1 more of this film's cells was dropped for beginning to crystallise. r²SCAN relaxed the cells to zero pressure, though a cube keeps a shear stress of about 1 GPa, and aged them: it put a vacancy (neutral, and +2) or a proton at each O, or a hydride beside each metal atom, relaxed, undid that and relaxed again, and kept any form that was over 0.04 eV lower with no O–O or metal–metal bond. A wider search can still find lower ones. A sputtered or ALD film isn't made so, and its structure may differ.", "known_errors": "At three sites in r²SCAN with a whole hole, a 3×3×3 mesh in place of the four k-points changed the cross-section by 1% on average, and moved the edge and peaks by at most 0.1 eV, though a faint peak can come or go. No larger cell was tried, and no second code has repeated a spectrum.", "lab_check": "Six measured peaks of crystalline β-Ga₂O₃, In₂O₃ and Mg(OH)₂ were compared with our nearest ones. On the scale that we had fixed beforehand, from the highest peaks of ZnO and MgO, r²SCAN's with a whole hole were 1.0 eV off on average, or 30% of the peaks' spacing, which misses our bar of 15%. That matched different peaks of MgO, so after seeing the spectra we set the scale here on ZnO alone. On it the miss is 0.5 eV (15%) with a whole hole in either functional, which is no fresh test. Half a hole does as well on the oxides, but gives no separate first peak in the hydroxide. The heights weren't checked, and we found no measured spectrum of a film like these or of a defect.", "series": "O K edges: added H atoms in amorphous Ga–Zn oxide (Ga:Zn = 1:5)", "cell": {"name": "cell 3, site 84", "atoms_with_no_defect": "Ga12 Zn60 O78", "side_Å": 12.41, "film's_density_g/cm³": 5.27}, "charge": "+1", "hydrogen_is": "a hydroxyl", "atoms_within_4_Å_of_the_defect_or_described_below,_by_their_numbers_in_this_cell,_xyz_in_Å": "H 150: 0.00 0.00 0.00; O 92: -0.11 -0.78 0.56; Ga 9: 0.36 -2.44 -0.32; Zn 20: 1.00 -0.72 2.30; O 141: -2.51 0.51 -1.07; O 72: 0.72 2.64 0.81; Zn 24: -2.44 -1.31 -0.72; Zn 39: -1.90 -0.73 2.02; O 124: -1.74 1.24 1.91; Zn 23: -2.30 1.96 0.13; O 84: 1.90 -2.11 -1.22; O 115: -1.08 -2.52 -1.45; Zn 34: -0.14 2.21 2.45; O 107: 2.61 -1.40 1.51; Zn 37: 2.57 2.29 0.44; O 87: 3.24 0.81 -1.01; Zn 31: 3.33 -1.03 -0.37; O 125: -2.44 -2.46 1.11; O 129: -0.56 -1.59 3.24; O 100: 0.86 0.82 3.49; O 95: 0.84 -3.66 0.95; Zn 54: 2.55 0.72 -2.84", "O": "atom 92", "is": "a hydroxyl's O", "neighbours_(and_how_many_O_each_metal_has)": "Ga at 1.93 Å (4 O), Zn at 2.07 Å (4 O), Zn at 2.31 Å (5 O); H at 0.969 Å", "from_the_defect_Å": 0.97, "in_the_perfect_film": "Ga at 1.84 Å (4 O), Zn at 1.94 Å (4 O), Zn at 2.08 Å (5 O), Zn at 2.32 Å (5 O)", "moved_from_there_Å": 0.2, "initial-state_shift_in_r²SCAN_eV": 1.42, "of_which_the_change_from_the_perfect_film_eV": 1.87, "absorption_in_the_perfect_film": {"cross-section_in_Mb_at_every_0.5_eV_from_528_eV": {"r²SCAN, whole hole": "0.00 0.00 0.00 0.00 0.00 0.01 0.05 0.12 0.26 0.46 0.70 0.90 0.94 0.95 0.91 0.80 0.73 0.72 0.71 0.76 0.81 0.86 0.88 0.81 0.70 0.57 0.50 0.48 0.45 0.41 0.41 0.39 0.34 0.32 0.30 0.27 0.25 0.27 0.28 0.30 0.32", "r²SCAN, half a hole": "0.00 0.00 0.00 0.00 0.01 0.04 0.08 0.16 0.26 0.40 0.59 0.74 0.88 1.00 0.93 0.82 0.83 0.84 0.83 0.85 0.89 1.06 1.15 1.10 0.95 0.79 0.70 0.63 0.57 0.58 0.55 0.48 0.45 0.41 0.35 0.30 0.30 0.31 0.33 0.35 0.37", "LAK, whole hole": "0.00 0.00 0.00 0.00 0.00 0.02 0.05 0.13 0.28 0.48 0.71 0.87 0.92 0.96 0.91 0.76 0.69 0.68 0.67 0.71 0.76 0.82 0.84 0.77 0.67 0.56 0.51 0.48 0.42 0.39 0.39 0.37 0.33 0.31 0.29 0.26 0.25 0.26 0.28 0.30 0.32"}, "peaks_in_eV_(and_Mb)": {"r²SCAN, whole hole": "534.6 (0.95), 538.8 (0.89)", "r²SCAN, half a hole": "534.5 (1.00), 539.0 (1.15)", "LAK, whole hole": "534.5 (0.96), 538.8 (0.85)"}, "edge_eV": {"r²SCAN, whole hole": 531.97, "r²SCAN, half a hole": 531.95, "LAK, whole hole": 531.91}, "mean_energy_eV": {"r²SCAN, whole hole": 538.4, "r²SCAN, half a hole": 538.79, "LAK, whole hole": 538.37}}, "absorption_with_the_defect": {"cross-section_in_Mb_at_every_0.5_eV_from_528_eV": {"r²SCAN, whole hole": "0.00 0.00 0.00 0.00 0.00 0.00 0.00 0.00 0.00 0.01 0.04 0.15 0.30 0.56 0.93 1.30 1.36 1.20 1.10 1.12 1.07 1.00 0.99 0.86 0.74 0.70 0.78 0.81 0.68 0.52 0.39 0.32 0.33 0.34 0.35 0.38 0.38 0.36 0.35 0.37 0.36", "r²SCAN, half a hole": "0.00 0.00 0.00 0.00 0.00 0.00 0.00 0.00 0.00 0.01 0.03 0.06 0.14 0.27 0.48 0.72 0.90 1.01 1.06 1.09 1.09 1.20 1.31 1.25 1.05 0.98 1.14 1.17 0.99 0.74 0.54 0.46 0.45 0.44 0.47 0.47 0.43 0.41 0.42 0.44 0.42", "LAK, whole hole": "0.00 0.00 0.00 0.00 0.00 0.00 0.00 0.00 0.00 0.02 0.10 0.27 0.44 0.66 0.91 1.13 1.15 1.10 1.07 1.10 1.04 0.95 0.94 0.81 0.70 0.67 0.76 0.81 0.66 0.51 0.40 0.34 0.33 0.34 0.35 0.37 0.38 0.35 0.35 0.36 0.35"}, "peaks_in_eV_(and_Mb)": {"r²SCAN, whole hole": "535.8 (1.38), 541.3 (0.82)", "r²SCAN, half a hole": "539.1 (1.32), 541.3 (1.19)", "LAK, whole hole": "535.8 (1.17), 541.4 (0.81), 545.9 (0.38)"}, "edge_eV": {"r²SCAN, whole hole": 533.86, "r²SCAN, half a hole": 534.42, "LAK, whole hole": 533.44}, "mean_energy_eV": {"r²SCAN, whole hole": 539.4, "r²SCAN, half a hole": 540.23, "LAK, whole hole": 539.35}}, "change_from_the_perfect_film_eV": {"edge": {"r²SCAN, whole hole": 1.89, "r²SCAN, half a hole": 2.47, "LAK, whole hole": 1.53}, "mean energy": {"r²SCAN, whole hole": 0.99, "r²SCAN, half a hole": 1.44, "LAK, whole hole": 0.98}}, "run_times": ["r²SCAN ground state, with core levels and field gradients, in VASP, 2 runs (150 to 151 atoms): 329 to 756 s each on 16 vCPUs (AMD EPYC, Intel Xeon).", "r²SCAN single point with a core hole, and its absorption at that density, in VASP, 2 runs (150 to 151 atoms): 1,147 to 1,337 s each on 16 vCPUs (AMD EPYC).", "r²SCAN single point with half a core hole, and its absorption at that density, in VASP, 2 runs (150 to 151 atoms): 1,375 to 1,392 s each on 16 vCPUs (AMD EPYC, Intel Xeon).", "LAK single point with a core hole, and its absorption at that density, in VASP, 2 runs (150 to 151 atoms): 1,156 to 1,731 s each on 16 vCPUs (AMD EPYC).", "LAK ground state, with core levels and field gradients, in VASP, 2 runs (150 to 151 atoms): 434 to 694 s each on 16 vCPUs (AMD EPYC, Intel Xeon)."]}